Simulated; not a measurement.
{"material": "amorphous Al₅₀La₃₀Y₁₃Ti₇ oxide", "family": "amorphous high-κ oxides", "design": {"base": "Al", "second": "Ti", "second_percent": 7, "third": "La", "third_percent": 30, "fourth": "Y", "fourth_percent": 13, "nitrogen": 0}, "nominal_atomic_percent": {"Al": 19.72, "La": 11.83, "O": 60.55, "Ti": 2.76, "Y": 5.13}, "method": "One cell of this glass, which learned potentials quenched from the melt and DFT then relaxed. One cell's values scatter about the glass's. Springs kept the hot anions from pairing. So fast a quench leaves more disorder than a real glass has, and the composition may really crystallise or unmix. VASP then calculated the cells in r²SCAN+rVV10 at one k-point, without spin. A cell counts as relaxed if no force is over 0.15 eV/Å. A learned potential proposes how the ions follow a strain or a field, and directions in which it slides are pinned. That can leave one cell's modulus a fifth too high. The moduli are Voigt's averages, an upper bound. Neighbours are counted within 1.32 times the cation's usual distance to its three nearest anions, and their means are over the cations. The mean bond length averages each kind of bond's median. The formation energy is from the elements' crystals and molecules, whose runs had their own cutoff and k-meshes, with no correction. The electrons' responses are plain r²SCAN's. The spectrum is of independent electrons on a finer mesh, with the empty bands raised by HSE06's shift. Tauc's line is fitted where α is 30,000 to 200,000 per cm, and no gap is given where it ends well below the cells' lowest transitions. The index is at 633 nm, from ε∞ in a finite field, with that spectrum's dispersion.", "check_against_measurements": {"summary": "Against measurements on dense films and bulk glasses of oxides and oxynitrides, this method's mean error, and its root-mean-square error in a change, were: density 1% low and 5% (45 cases); Young's modulus 18% low and 21% (29 cases); index 1% high and 3% (34 cases); dielectric constant κ 3% low and 37% (76 cases); Tauc gap 13% low and 23% (31 cases, and 1 with no value). Over amorphous materials of all sorts, they were 1% high and 2% for 50 bond lengths, and 1% high and 13% for 53 coordination numbers. No formation energy or thermal conductivity was compared.", "properties": {"density": {"bar": "met", "least_change_taken_as_resolved": "12%"}, "Young's modulus": {"bar": "missed, with an error in a change of 21% (23% among films), against a bar of 11% and 64% for predicting no change", "least_change_taken_as_resolved": "26%"}, "refractive index": {"bar": "missed, with an error in a change of 4.1% among films, against a bar of 3.5% and 19% for predicting no change", "least_change_taken_as_resolved": "7%"}, "dielectric constant κ": {"bar": "missed, with an error in a change of 37% (45% among films), against a bar of 15% and 90% for predicting no change", "least_change_taken_as_resolved": "57%"}, "Tauc gap": {"bar": "missed, with an error in a change of 23%, against a bar of 9% and 39% for predicting no change", "least_change_taken_as_resolved": "26%"}, "mean bond length": {"bar": "missed, with an error in a change of 2.7% among films, against a bar of 2% and 22% for predicting no change", "least_change_taken_as_resolved": "4%"}, "mean coordination number": {"bar": "missed, with an error in a change of 13% (15% among films), against a bar of 10% and 69% for predicting no change", "least_change_taken_as_resolved": "17%"}}}, "known_limit": "In the comparison with measurements, five of nine films with much La or Zr had a calculated κ of 1.6 to 1.8 times the measured one, though two of LaLuO₃ had a third too little. So a rise in κ that comes from adding either may not be real.", "atoms_in_the_cell": {"Al": 19, "La": 12, "O": 58, "Ti": 2, "Y": 5}, "density_g_per_cm3": 4.551, "youngs_modulus_gpa": 93.825, "mean_coordination": 5.289, "mean_bond_length_angstrom": 2.152, "formation_energy_ev_per_atom": -3.485, "static_dielectric_constant": 13.49, "refractive_index": 1.862, "tauc_gap_ev": 4.978, "bulk_modulus_gpa": 86.025, "shear_modulus_gpa": 35.588, "electronic_dielectric_constant": 3.385, "hse06_gap_between_levels_at_gamma_ev": 4.495, "failures": [], "structure_from_the_learned_potential": {"cubic_cell_side_angstrom": 10.989, "positions_angstrom": {"Al": [[3.271, 1.896, 8.488], [2.859, 10.829, 10.848], [3.147, 5.79, 1.824], [4.173, 1.412, 1.92], [4.857, 10.385, 8.745], [6.807, 9.304, 7.26], [6.534, 2.184, 3.162], [8.621, 9.041, 5.109], [3.934, 6.076, 4.794], [7.957, 5.698, 10.868], [6.712, 10.354, 2.684], [7.13, 0.011, 10.601], [1.482, 0.518, 3.4], [8.475, 2.887, 10.624], [0.106, 7.749, 7.731], [8.812, 9.135, 8.702], [6.781, 4.281, 4.973], [3.108, 8.094, 9.085], [10.167, 4.948, 8.887]], "La": [[6.966, 6.717, 3.003], [0.476, 7.137, 10.887], [2.263, 9.828, 6.075], [3.916, 2.045, 5.161], [1.36, 2.942, 0.203], [10.188, 10.761, 0.711], [0.183, 8.032, 3.542], [2.318, 4.922, 8.067], [5.098, 3.775, 10.897], [9.612, 5.299, 5.736], [5.865, 6.137, 7.587], [7.599, 2.159, 7.643]], "O": [[0.578, 5.845, 4.547], [8.222, 1.807, 3.085], [7.625, 10.555, 1.242], [10.498, 8.563, 1.405], [6.242, 2.635, 4.874], [2.891, 8.96, 10.624], [2.148, 3.523, 5.568], [1.714, 2.605, 8.761], [7.096, 1.794, 10.271], [4.657, 6.753, 1.537], [1.931, 7.093, 1.874], [5.631, 5.552, 4.66], [2.851, 1.619, 3.142], [0.522, 8.369, 6.168], [9.866, 9.865, 4.257], [3.732, 10.733, 1.375], [8.746, 7.381, 4.551], [3.084, 5.158, 3.521], [10.45, 8.743, 9.042], [0.728, 4.924, 9.83], [8.032, 4.648, 3.781], [0.997, 0.715, 5.123], [3.071, 4.725, 0.468], [4.401, 3.258, 8.461], [7.2, 9.876, 4.37], [9.431, 1.626, 6.601], [3.763, 5.927, 6.516], [7.185, 8.258, 8.666], [8.536, 10.582, 9.637], [6.063, 8.211, 6.128], [7.93, 4.158, 0.776], [1.64, 7.322, 8.541], [9.868, 2.3, 0.466], [3.691, 0.474, 9.401], [0.005, 4.241, 7.365], [7.373, 4.427, 6.612], [6.123, 10.87, 7.627], [3.89, 7.843, 4.396], [2.894, 1.106, 6.951], [10.616, 3.299, 4.519], [3.85, 9.191, 7.938], [8.532, 9.43, 6.863], [4.277, 6.817, 9.275], [5.63, 8.935, 2.75], [5.61, 0.699, 2.936], [1.238, 0.42, 10.945], [9.513, 5.975, 10.271], [7.496, 7.063, 0.884], [8.903, 3.586, 9.066], [0.684, 4.162, 2.243], [0.015, 1.036, 2.617], [3.578, 2.074, 0.374], [4.361, 10.496, 5.128], [6.534, 5.633, 9.838], [5.745, 9.957, 10.224], [5.347, 2.976, 2.143], [9.926, 6.443, 7.744], [1.892, 9.77, 3.454]], "Ti": [[5.282, 9.102, 4.689], [1.245, 4.293, 4.014]], "Y": [[0.66, 2.279, 6.759], [9.752, 0.979, 4.493], [9.555, 3.421, 2.409], [3.419, 8.736, 2.12], [5.752, 7.685, 10.7]]}}, "structure_relaxed_by_dft": {"cubic_cell_side_angstrom": 11.0, "positions_angstrom": {"Al": [[3.288, 1.896, 8.504], [2.873, 10.843, 10.867], [3.162, 5.791, 1.827], [4.186, 1.412, 1.915], [4.862, 10.4, 8.758], [6.818, 9.33, 7.267], [6.527, 2.19, 3.177], [8.638, 9.054, 5.116], [3.943, 6.088, 4.792], [7.965, 5.694, 10.865], [6.717, 10.379, 2.712], [7.133, 0.008, 10.616], [1.476, 0.527, 3.393], [8.477, 2.887, 10.625], [0.11, 7.755, 7.731], [8.826, 9.14, 8.715], [6.774, 4.306, 4.973], [3.116, 8.102, 9.085], [10.178, 4.955, 8.897]], "La": [[6.992, 6.736, 2.996], [0.499, 7.137, 10.895], [2.274, 9.844, 6.078], [3.895, 2.028, 5.146], [1.357, 2.94, 0.204], [10.186, 10.771, 0.725], [0.206, 8.046, 3.546], [2.339, 4.927, 8.09], [5.095, 3.776, 10.894], [9.627, 5.297, 5.742], [5.879, 6.158, 7.597], [7.593, 2.159, 7.643]], "O": [[0.566, 5.85, 4.544], [8.216, 1.8, 3.128], [7.619, 10.59, 1.258], [10.531, 8.567, 1.398], [6.207, 2.667, 4.881], [2.908, 8.97, 10.626], [2.149, 3.528, 5.572], [1.733, 2.615, 8.779], [7.104, 1.79, 10.253], [4.672, 6.755, 1.544], [1.941, 7.094, 1.874], [5.645, 5.592, 4.65], [2.845, 1.627, 3.12], [0.527, 8.39, 6.172], [9.884, 9.872, 4.248], [3.757, 10.739, 1.379], [8.76, 7.388, 4.561], [3.088, 5.165, 3.526], [10.468, 8.741, 9.048], [0.723, 4.922, 9.85], [8.033, 4.644, 3.779], [1.021, 0.726, 5.124], [3.066, 4.731, 0.461], [4.42, 3.26, 8.478], [7.214, 9.901, 4.394], [9.443, 1.621, 6.613], [3.774, 5.914, 6.514], [7.194, 8.271, 8.673], [8.552, 10.57, 9.676], [6.068, 8.229, 6.143], [7.929, 4.155, 0.765], [1.649, 7.327, 8.54], [9.866, 2.293, 0.462], [3.685, 0.465, 9.407], [0.014, 4.248, 7.38], [7.366, 4.452, 6.616], [6.137, 10.903, 7.647], [3.877, 7.854, 4.402], [2.906, 1.111, 6.966], [10.629, 3.305, 4.539], [3.856, 9.204, 7.942], [8.546, 9.444, 6.871], [4.274, 6.813, 9.285], [5.648, 8.944, 2.766], [5.603, 0.703, 2.965], [1.238, 0.397, 10.978], [9.525, 5.99, 10.279], [7.503, 7.062, 0.87], [8.905, 3.604, 9.073], [0.662, 4.158, 2.245], [0.0, 1.066, 2.625], [3.575, 2.058, 0.363], [4.357, 10.502, 5.122], [6.535, 5.628, 9.843], [5.75, 9.964, 10.233], [5.354, 2.962, 2.124], [9.945, 6.444, 7.745], [1.888, 9.791, 3.446]], "Ti": [[5.283, 9.098, 4.697], [1.237, 4.294, 4.019]], "Y": [[0.663, 2.28, 6.776], [9.759, 0.973, 4.514], [9.56, 3.398, 2.419], [3.427, 8.75, 2.131], [5.751, 7.685, 10.712]]}}, "run_times": ["melt and quench on the learned potential PET-MAD-S 1.6 (with VASP's single points, to correct its pressure), 6 runs (96 to 99 atoms): 6,142 to 7,224 s each on 4 vCPUs (AMD EPYC).", "r²SCAN+rVV10 relaxation in VASP, 6 runs (96 to 99 atoms): 430 to 1,306 s each on 16 vCPUs (AMD EPYC).", "r²SCAN response to a field in VASP, 4 runs (96 to 99 atoms): 1,350 to 2,498 s each on 16 vCPUs (AMD EPYC, Intel Xeon).", "r²SCAN+rVV10 force constants in VASP, 4 runs (96 to 99 atoms): 600 to 969 s each on 16 vCPUs (AMD EPYC).", "r²SCAN+rVV10 elastic constants in VASP, 6 runs (96 to 99 atoms): 941 to 1,394 s each on 16 vCPUs (AMD EPYC, Intel Xeon).", "HSE06 levels in VASP, 4 runs (96 to 99 atoms): 126 to 350 s each on 16 vCPUs (AMD EPYC, Intel Xeon).", "r²SCAN optical spectrum in VASP, 4 runs (96 to 99 atoms): 718 to 1,206 s each on 16 vCPUs (AMD EPYC, Intel Xeon).", "r²SCAN response to a field in VASP (again, by damped steps, as the Born charges had missed their sum rule) (96 atoms): 2,529 s on 16 vCPUs (AMD EPYC)."]}